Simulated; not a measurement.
{"formula": "Sc5Co2Sb", "space_group": "I4/mcm", "property": "magnetic ground state among collinear orders", "method": {"name": "r²SCAN", "program": "dft", "known_error": "On metals of V to Ni other than oxides and halides in our tests, it told rightly whether a magnet has a net moment or is an antiferromagnet in 82 of 96, made strong magnets' net moments 14% too large on average, and gave moments to 13 of 22 that have no magnetic order. Its competing phases and elements may have used any of our builds. Put on one zero, their energies agreed within 0.13 meV per atom in nine of ten, but about one magnetic run in fifty ended in another state."}, "notes": ["The moments are spins alone, and a site's is that within a sphere whose radius is about 0.4 of its atom's shortest bond.", "A label such as Sc1 counts that element's sites, in the structure's order.", "The values with spin–orbit coupling rest on a further run, with no atom moved and the spins started along c. All the others leave it out.", "Moments that are too large can reverse the polarisation's sign, as they do in iron.", "r²SCAN puts the magnetic metals Cr, Fe and Co too low in energy beside many of their compounds, so one that has been made can seem unstable, most of all where that element is among its competing phases.", "In our tests r²SCAN made most magnetic metals' net moments too large, a few by over half. A weak moment can be several times too large, and even a large one may not be real."], "caution": "Some of these results are doubtful; see the notes after them.", "values": {"magnetic_order": "ferrimagnetic", "kind_of_order_is_decided_in_this_method": true, "net_moment_μB_per_formula_unit": 0.17, "magnetisation_T": 0.012, "site_moments_μB": {"Sc1": -0.28, "Sc2": -0.14, "Co": 0.98}, "spin_polarisation_at_fermi_level_percent": -4, "with_spin_orbit": {"sizes_of_spin_moments_μB": {"Sc": {"from": 0.14, "to": 0.28}, "Co": 0.97}, "net_spin_moment_μB_per_formula_unit": 0.14}, "without_it_on_the_same_k_points": {"sizes_of_spin_moments_μB": {"Sc": {"from": 0.14, "to": 0.28}, "Co": 0.98}, "net_spin_moment_μB_per_formula_unit": 0.14}, "list_of_orders": [{"order": "parallel spins on Co", "energy_meV_per_magnetic_atom": 0}, {"order": "spins opposed in half of the Co–Co pairs at 3.85 Å and all at 7.15 Å", "energy_meV_per_magnetic_atom": 5.6}, {"order": "spins opposed in half of the Co–Co pairs at 3.85 Å and none at 7.15 Å", "energy_meV_per_magnetic_atom": 6.1}, {"order": "spins opposed in none of the Co–Co pairs at 3.85 Å and all at 7.15 Å", "energy_meV_per_magnetic_atom": 13.8}]}, "structure": {"cell": {"a": 6.813, "c": 13.931}, "sites": [["Sc", "4c", 0, 0, 0], ["Sc", "16l", 0.1685, 0.6685, 0.1333], ["Co", "8h", 0.3823, 0.8823, 0], ["Sb", "4a", 0, 0, 0.25]], "relaxed_in": "r²SCAN", "starting_structure": "a calculated one from the Alexandria database"}, "ground_state": {"method": "r²SCAN", "program": "dft", "energy_above_hull_meV_per_atom": 67}, "notes_on_the_results": {"notes": ["By their coarse meshes of k-points, the list's energies can be several meV off.", "The polarisation is averaged over about 0.1 eV, and is negative since it favours the minority spin.", "The sites' moments are largely cancelled by an opposed spin that is spread over the other atoms and between them.", "This is the lowest state found from ten collinear starts. The list's distances and energies, per Co, are from rougher runs with fewer k-points, on the structure relaxed from parallel spins. With the two compared states relaxed and with the full k-points, the best other state whose large spins aren't parallel lies 5.1 meV per Co higher. The list leaves out further states, from +32 up."]}}